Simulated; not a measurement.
{"formula": "C7H6N2O8", "space_group": "C2", "property": "refractive index and optical absorption", "method": {"name": "r²SCAN+rVV10 by independent particles, moved to HSE06's gap, without excitons, local fields, phonons or spin–orbit coupling", "program": "dft", "known_error": "In our tests on three crystals of molecules or rare-gas atoms the refractive index was 6 to 9% too high, partly because their relaxed cells are denser than the measured ones."}, "notes": ["Local fields, which are strong in a molecule or a molecular ion, would lower the index most along its bonds, and can halve the birefringence, though they hardly changed a carbonate's.", "The onsets rest on HSE06's gap, which is too narrow in such crystals, and leave out excitons, which lower a real edge and so take back much of that error, or reverse it. In our two tests, that gap lay 0.3 and 0.4 eV above the measured edge of absorption.", "The remaining notes are on the crystal's structure and ground state.", "In a crystal of molecules, the gap in r²SCAN+rVV10 was typically 35 to 45% narrower than by G₀W₀ in our tests."], "structure": {"cell": {"a": 15.875, "b": 5.727, "c": 12.238, "beta": 128.65}, "sites": [["C", "4c", 0.0234, 0, 0.2459], ["C", "4c", 0.0372, 0.8676, 0.3507], ["C", "4c", 0.0712, 0.9385, 0.1862], ["C", "4c", 0.0976, 0.6652, 0.393], ["C", "4c", 0.1299, 0.7349, 0.2265], ["C", "4c", 0.1449, 0.591, 0.332], ["C", "4c", 0.1738, 0.6572, 0.1561], ["H", "4c", 0.0017, 0.9209, 0.3985], ["H", "4c", 0.0622, 0.0493, 0.1081], ["H", "4c", 0.1706, 0.5455, 0.8522], ["H", "4c", 0.1798, 0.7323, 0.0039], ["H", "4c", 0.2277, 0.392, 0.3132], ["H", "4c", 0.2338, 0.7821, 0.8854], ["O", "4c", 0.0474, 0.3281, 0.8917], ["O", "4c", 0.0886, 0.2588, 0.7561], ["O", "4c", 0.1177, 0.6473, 0.5956], ["O", "4c", 0.133, 0.3254, 0.5162], ["O", "4c", 0.1527, 0.7934, 0.0578], ["O", "4c", 0.2131, 0.6652, 0.9229], ["O", "4c", 0.2029, 0.4004, 0.3725], ["O", "4c", 0.2248, 0.4706, 0.1906], ["N", "4c", 0.0418, 0.2085, 0.804], ["N", "4c", 0.117, 0.5357, 0.5091]], "relaxed_in": "r²SCAN+rVV10", "starting_structure": "a measured one from the Crystallography Open Database"}, "values": {"refractive_index_at_long_wavelengths": 1.85, "electronic_permittivity": 3.44, "refractive_index_at_589_nm": 1.95, "refractive_index_at_589_nm_by_polarisation": {"at 53° from a": 1.67, "at 14° from c": 2.05, "along b": 2.1}, "birefringence_at_long_wavelengths": 0.353, "birefringence_at_589_nm": 0.425, "abbe_number": 10, "onset_of_direct_absorption_at_1_per_μm_eV": 3.47, "onset_above_band_gap_eV": 0.17, "onset_of_direct_absorption_at_10_per_μm_eV": 3.47, "direct_absorption_at_589_nm_per_μm": 0, "efficiency_of_an_ideal_solar_cell_0.5_μm_thick_by_direct_absorption_percent": 1.3}, "ground_state": {"method": "r²SCAN+rVV10", "program": "dft", "energy_above_hull_meV_per_atom": 425, "magnetic_order": "none"}, "notes_on_the_results": {"notes": ["Every transition is moved up by 0.83 eV, which makes the least direct gap 3.47 eV, as in HSE06. The band gap in HSE06 is 3.30 eV, and without phonons nothing is absorbed between the two.", "The transition across r²SCAN+rVV10's least direct gap, at Γ, is weak: its Kane energy 2|p|²/m is 0.47 eV, as a mean over polarisations. The first transition at that point whose mean Kane energy is 1 eV or more lies 0.32 eV higher. But absorption is strong just above that gap, so the transition across the least direct gap doesn't describe the edge.", "The polarisations' onsets lie close together: their spread, from where one reaches 1 per μm to where all do, is 0.03 eV.", "Up to 10 eV, the mean ε₂, smoothed by 0.1 eV, has 6 peaks, of which the lowest in energy and the most prominent are 4.7 at 3.8 eV, 3.7 at 5.5 eV, 1.4 at 6.8 eV and 1.5 at 9.5 eV.", "The remaining notes are on the crystal's structure and ground state.", "Its volume ends 9% smaller than in the measured structure from which it began. The calculation leaves out thermal and zero-point expansion."]}, "run_times": {"this_property": ["HSE06 single point with band energies (46 atoms, 24 k-points, bands at 3 k-points): 48 s on 16 vCPUs (AMD EPYC).", "r²SCAN+rVV10 single point with independent-particle optics (46 atoms, 45 k-points, 200 bands, k·p interpolation between the k-points): 33 s on 16 vCPUs (AMD EPYC).", "r²SCAN+rVV10 single point with independent-particle optics (46 atoms, 45 k-points, 1 k-point for the optics, 64 empty bands): 45 s on 16 vCPUs (Intel Xeon).", "Together these used 34 vCPU-minutes."]}}